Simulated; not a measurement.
{"formula": "Ti3Mn2Al3", "space_group": "Immm", "property": "Bader charges", "method": {"name": "r²SCAN, with Bader's analysis of the density", "program": "our DFT code", "known_error": "In our tests on over 100 crystals, our DFT code's and VASP's mean charges of an element differed by 0.01 e in the median, and by about 0.3 e at most, in perchlorates, where our DFT code's match a calculation with all the electrons."}, "notes": ["Sites are numbered by element in the order of the structure's list, and are given only where an element's atoms differ by 0.05 e or more.", "A Bader charge is not an oxidation state: in a salt it's usually smaller, and in an alloy it also counts how the atoms share the space.", "Our own script averages the atoms' charges, and gives any maximum of the density on a bond between two like atoms of a non-metal or metalloid to those atoms.", "Electrons between the atoms, as in an electride, count as an atom's unless the density has a maximum there.", "The remaining notes are on the crystal's structure and ground state.", "r²SCAN can give a metal moments that are too large, or that the real one lacks, and can choose the wrong order."], "caution": "The crystal's structure or ground state is in some doubt; see the notes after the results.", "structure": {"cell": {"a": 3.948, "b": 3.998, "c": 15.534}, "sites": [["Ti", "2a", 0, 0, 0], ["Ti", "4j", 0.5, 0, 0.1302], ["Mn", "4i", 0, 0, 0.247], ["Al", "2c", 0.5, 0.5, 0], ["Al", "4j", 0.5, 0, 0.3659]], "relaxed_in": "r²SCAN", "starting_structure": "a calculated one from the Alexandria database"}, "values": {"mean_charges_e": {"Ti": 0.86, "Mn": -0.57, "Al": -0.48}, "charges_of_unlike_sites_e": {"Ti1": 0.75, "Ti2": 0.92, "Al1": -0.82, "Al2": -0.31}, "mean_basin_volumes_Å3": {"Ti": 12.4, "Mn": 16.4, "Al": 17.5}}, "ground_state": {"method": "r²SCAN", "program": "our DFT code", "energy_above_hull_meV_per_atom": 37, "magnetic_order": "ferrimagnetic"}, "notes_on_the_results": {"notes": ["The remaining notes are on the crystal's structure and ground state.", "In its magnetic order, a distortion shifts atoms by up to 0.02 Å, which is averaged out in the structure that is given."]}, "run_times": {"this_property": ["Our DFT code, r²SCAN single point with Bader charges (16 atoms, 400 k-points, spin-polarised): 59 s on 16 vCPUs (AMD EPYC)."]}}